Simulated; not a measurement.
{"formula": "Cs4LaI7", "space_group": "C2/m", "property": "electric field gradients and quadrupole couplings", "method": {"name": "r²SCAN+rVV10", "program": "dft", "known_error": "In our tests on 74 crystals, 83 quadrupole couplings of various elements lay typically 10% from the measured ones, and within 25% four times in five, though small ones can be far off."}, "notes": ["The gradients are for atoms at rest. Vzz is the tensor's principal value of largest size. A coupling is the size of eQVzz/h, for the isotope's tabulated quadrupole moment Q (Stone, IAEA, INDC(NDS)-0833, 2021). A site's number counts its element's sites in the structure's order.", "Spin–orbit coupling is left out, which can move the gradients at and beside I. In our tests it moved some heavy elements' by next to nothing, and Bi's in Bi₂Se₃ by over half.", "The remaining notes are on the crystal's structure and ground state.", "The gap of a halide in r²SCAN+rVV10 is typically 25 to 35% too narrow, by our tests.", "With spin–orbit coupling a gap in r²SCAN+rVV10 is usually too narrow, so it needn't be nearer the real one than the gap without."], "caution": "Some of these results are doubtful; see the notes after them.", "values": {"sites": {"Cs1": {"Vzz_1e21_V_per_m2": -4.93, "asymmetry": 0.54, "isotope": "133Cs", "quadrupole_coupling_size_MHz": 0.409, "highest_NQR_line_MHz": 0.085}, "Cs2": {"Vzz_1e21_V_per_m2": 4.97, "asymmetry": 0.19, "isotope": "133Cs", "quadrupole_coupling_size_MHz": 0.412, "highest_NQR_line_MHz": 0.088}, "La": {"Vzz_1e21_V_per_m2": 10.4, "asymmetry": 0.41, "isotope": "139La", "quadrupole_coupling_size_MHz": 52.0, "highest_NQR_line_MHz": 11.0}, "I1": {"Vzz_1e21_V_per_m2": 15.1, "asymmetry": 0.14, "Vzz_axis": "along b (towards a neighbouring La)", "isotope": "127I", "quadrupole_coupling_size_MHz": 250, "highest_NQR_line_MHz": 74.9}, "I2": {"Vzz_1e21_V_per_m2": -5.69, "asymmetry": 0.58, "Vzz_axis": "at 89° to its shortest bond (to La)", "isotope": "127I", "quadrupole_coupling_size_MHz": 94.7, "highest_NQR_line_MHz": 26.9}, "I3": {"Vzz_1e21_V_per_m2": -6.9, "asymmetry": 0.89, "Vzz_axis": "at 89° to its shortest bond (to La)", "isotope": "127I", "quadrupole_coupling_size_MHz": 115, "highest_NQR_line_MHz": 30.9}, "I4": {"Vzz_1e21_V_per_m2": -2.46, "asymmetry": 0.8, "Vzz_axis": "towards a neighbouring Cs", "isotope": "127I", "quadrupole_coupling_size_MHz": 40.9, "highest_NQR_line_MHz": 11.2}}}, "structure": {"cell": {"a": 18.94, "b": 6.355, "c": 12.741, "beta": 123.29}, "sites": [["Cs", "4i", 0.2699, 0, 0.6664], ["Cs", "4i", 0.4271, 0, 0.2351], ["La", "2a", 0, 0, 0], ["I", "2b", 0, 0.5, 0], ["I", "4i", 0.0807, 0, 0.288], ["I", "4i", 0.1764, 0, 1.0313], ["I", "4i", 0.3585, 0, 0.4564]], "relaxed_in": "r²SCAN+rVV10", "starting_structure": "a calculated one from the Alexandria database"}, "ground_state": {"method": "r²SCAN+rVV10", "program": "dft", "energy_above_hull_meV_per_atom": 68, "magnetic_order": "none"}, "notes_on_the_results": {"notes": ["By Löwdin's projections, I1's p orbital along the axis of Vzz holds 1.67 electrons, and the two across it 1.80 each on average; I2's p orbital along the axis of Vzz holds 1.81 electrons, and the two across it 1.75 each on average; I3's p orbital along the axis of Vzz holds 1.84 electrons, and the two across it 1.78 each on average. These counts move charge from anions to cations, so they compare only between sites with like neighbours, and to about 0.03 electron. In our tests an imbalance of under 0.2 electron followed the gradient poorly.", "Where the asymmetry is near 1, Vzz's sign and axis say little.", "The remaining notes are on the crystal's structure and ground state.", "The crystal's relaxation moved far from the starting structure."]}, "run_times": {"this_property": ["r²SCAN+rVV10 single point with electric field gradients (12 atoms, 60 k-points): 18 s on 16 vCPUs (Intel Xeon).", "r²SCAN+rVV10 single point (12 atoms, 60 k-points): 28 s on 16 vCPUs (Intel Xeon).", "Together these used 12 vCPU-minutes."]}}